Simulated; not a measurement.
{"formula": "Ba3P6O6N8", "space_group": "P-3", "property": "elastic stiffness", "method": {"name": "r²SCAN, from the stresses under strains of about 1% with the atoms relaxed, at 0 K", "program": "dft", "known_error": "In our tests of r²SCAN on semiconductors and insulators without moments, the bulk modulus was typically 6% from the measured one (167 crystals), and the shear modulus 4%, mostly too high (57)."}, "notes": ["The constants are the independent ones, in Voigt's notation, with x along a and y in the plane of a and b.", "The first three moduli are a polycrystal's, as Hill's means of Reuss's and Voigt's bounds, and they give the sound speeds and the Debye temperature. The hydrostatic bulk modulus is a single crystal's, in the limit of zero pressure. The minimum conductivity is Cahill's estimate of what vibrations alone would carry in the same solid fully disordered, at high temperature, and isn't the crystal's.", "An elastically stable crystal can still have unstable vibrations.", "The remaining notes are on the crystal's structure and ground state.", "The gap in r²SCAN is typically 20 to 30% too narrow, by our tests."], "structure": {"cell": {"a": 7.419, "c": 6.333}, "sites": [["Ba", "1a", 0, 0, 0], ["Ba", "2d", "1/3", "2/3", 0.1146], ["P", "6g", 0.1763, 0.4002, 0.6027], ["O", "6g", 0.0772, 0.3679, 0.8211], ["N", "2d", "1/3", "2/3", 0.5724], ["N", "6g", 0.0229, 0.3283, 0.4019]], "relaxed_in": "r²SCAN", "starting_structure": "a measured one from the Crystallography Open Database"}, "values": {"bulk_modulus_GPa": 95.9, "shear_modulus_GPa": 58.5, "young_modulus_GPa": 146, "poisson_ratio": 0.25, "elastically_stable": true, "elastic_constants_GPa": {"C11": 226, "C12": 70.3, "C13": 40.5, "C33": 141, "C44": 46.4, "C14": 18.2, "C15": -10.4}, "density_g_per_cm3": 4.43, "hydrostatic_bulk_modulus_GPa": 92.4, "bulk_modulus_bounds_GPa": [92.4, 99.5], "shear_modulus_bounds_GPa": [53.4, 63.6], "universal_anisotropy_index": 1.0, "bulk_over_shear_modulus": 1.64, "young_moduli_along_x_y_z_GPa": [183, 183, 129], "linear_compressibilities_along_x_y_z_per_TPa": [2.6, 2.6, 5.62], "longitudinal_sound_speed_km_per_s": 6.26, "transverse_sound_speed_km_per_s": 3.63, "mean_sound_speed_km_per_s": 4.03, "debye_temperature_K": 509, "minimum_lattice_thermal_conductivity_W_per_m_K": 1.4}, "ground_state": {"method": "r²SCAN", "program": "dft", "energy_above_hull_meV_per_atom": 0, "magnetic_order": "none"}, "run_times": {"this_property": ["r²SCAN relaxation in a fixed cell for the elastic constants, 5 runs (23 atoms, 80 k-points): from 7 s (2 steps) to 27 s (6 steps) on 16 vCPUs (AMD EPYC), summing to 99 s."]}}